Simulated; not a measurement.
{"formula": "C13H12BrCl2NO5", "space_group": "P-1", "property": "orbital make-up of the electronic states", "method": {"name": "r²SCAN+rVV10, with Löwdin's projections of the states", "program": "our DFT code", "known_error": "In our tests on 61 crystals, our DFT code and VASP agreed within 0.05 eV on a centre and 1 point on a share nine times in ten, but another choice of orbitals often changes a share by 10 to 60% of itself, and typically moves a centre by 0.1 eV, or by 0.3 for an early metal's d and 0.7 for a metal's p."}, "notes": ["Our DFT code projects the states on free atoms' orbitals, made orthogonal by Löwdin's method, and our own script averages over energy, so counts and shares are approximate.", "A shell's centre is the mean energy of the middle 80% of its filled states, over all its element's atoms, and its marks are the means around their 10% and 90% points. Its count includes its share of the bonds, so a formally empty shell has one too.", "Energies are from the valence-band top, and states are counted down to −12 eV. A shell may have gaps between its marks, so its centre is a mean and needn't be a level. Weight in a distant band can pull a mark far out, and the centre too.", "The shares of the highest filled and the lowest empty state are means over any states that are degenerate with them. Those within 0.3 eV can differ, since a flatter band nearby can outweigh that state.", "The rest of the states lies in shells that aren't named, such as most elements' outer s, or in no orbital, as between the atoms.", "These states are calculated without spin–orbit coupling, which would split Br 4p.", "The remaining notes are on the crystal's structure and ground state.", "In a crystal of molecules, the gap in r²SCAN+rVV10 was typically 35 to 45% narrower than by G₀W₀ in our tests."], "caution": "Some of these results are doubtful; see the notes after them.", "values": {"filled_shells": {"C 2p": {"electrons_per_atom": 2.5, "centre_eV": -5.25, "lower_mark_eV": -9.1, "upper_mark_eV": -0.9}, "H 1s": {"electrons_per_atom": 0.7, "centre_eV": -5.33, "lower_mark_eV": -9.1, "upper_mark_eV": -2.5}, "O 2p": {"electrons_per_atom": 4.3, "centre_eV": -4.14, "lower_mark_eV": -7.9, "upper_mark_eV": -1.3}, "N 2p": {"electrons_per_atom": 3.0, "centre_eV": -6.27, "lower_mark_eV": -10.2, "upper_mark_eV": -1.3}, "Br 4p": {"electrons_per_atom": 5.0, "centre_eV": -2.8, "lower_mark_eV": -5.9, "upper_mark_eV": -1.1}, "Cl 3p": {"electrons_per_atom": 5.0, "centre_eV": -3.72, "lower_mark_eV": -7.0, "upper_mark_eV": -1.7}}, "shares_within_0.3_eV_of_the_valence_band_top_percent": {"C 2p": 57, "O 2p": 16, "Cl 3p": 13, "Br 4p": 5, "N 2p": 4, "H 1s": 2, "the rest": 2}, "shares_within_0.3_eV_of_the_conduction_band_bottom_percent": {"C 2p": 68, "O 2p": 22, "N 2p": 2, "Br 4p": 1, "Cl 3p": 1, "H 1s": 1, "the rest": 4}, "shares_of_the_highest_filled_state_percent": {"C 2p": 56, "Br 4p": 13, "O 2p": 13, "Cl 3p": 9, "N 2p": 6, "H 1s": 1, "the rest": 1}, "shares_of_the_lowest_empty_state_percent": {"C 2p": 67, "O 2p": 23, "N 2p": 2, "H 1s": 1, "Cl 3p": 1, "Br 4p": 1, "the rest": 5}}, "structure": {"cell": {"a": 5.122, "b": 10.068, "c": 14.587, "alpha": 90.88, "beta": 93.85, "gamma": 102.51}, "sites": [["C", "2i", -0.0078, 0.467, 0.1599], ["C", "2i", -0.0026, 0.307, 0.4782], ["C", "2i", 0.0271, 0.7628, 0.9281], ["C", "2i", 0.0628, 0.3434, 0.1429], ["C", "2i", 0.149, 0.5297, 0.2379], ["C", "2i", 0.1549, 0.227, 0.5107], ["C", "2i", 0.1573, 0.0714, 0.7702], ["C", "2i", 0.2981, 0.1454, 0.4544], ["C", "2i", 0.3094, 0.4428, 0.2682], ["C", "2i", 0.3526, 0.8436, 0.0505], ["C", "2i", 0.3966, 0.1502, 0.2935], ["C", "2i", 0.3979, 0.2239, 0.2174], ["C", "2i", 0.4522, 0.9603, 0.7005], ["H", "2i", 0.0379, 0.6813, 0.595], ["H", "2i", 0.0274, 0.0642, 0.7072], ["H", "2i", 0.0414, 0.0575, 0.8304], ["H", "2i", 0.1002, 0.6369, 0.4758], ["H", "2i", 0.191, 0.2165, 0.5842], ["H", "2i", 0.2745, 0.7958, 0.1127], ["H", "2i", 0.2411, 0.0373, 0.4696], ["H", "2i", 0.2999, 0.1692, 0.7739], ["H", "2i", 0.2872, 0.9386, 0.0407], ["H", "2i", 0.5152, 0.1767, 0.4697], ["H", "2i", 0.5028, 0.7969, 0.8422], ["H", "2i", 0.5698, 0.8595, 0.0535], ["O", "2i", 0.0904, 0.1473, 0.0562], ["O", "2i", 0.2301, 0.1639, 0.3585], ["O", "2i", 0.2564, 0.7502, 0.9735], ["O", "2i", 0.2971, 0.9616, 0.7708], ["O", "2i", 0.4739, 0.0423, 0.64], ["N", "2i", 0.2596, 0.3305, 0.2107], ["Br", "2i", 0.2546, 0.4541, 0.9069], ["Cl", "2i", 0.1629, 0.6861, 0.2854], ["Cl", "2i", 0.453, 0.528, 0.6439]], "relaxed_in": "r²SCAN+rVV10", "starting_structure": "a measured one from the Crystallography Open Database"}, "ground_state": {"method": "r²SCAN+rVV10", "program": "our DFT code", "energy_above_hull_meV_per_atom": 354, "magnetic_order": "none"}, "notes_on_the_results": {"notes": ["What a shell has below the lowest energy that is counted, as in the 2s bands of N, O and F, is left out, so its count can be short. That limit may run through a band here, so the marks and centres of N 2p may depend on it.", "The remaining notes are on the crystal's structure and ground state.", "Its volume ends 7% smaller than in the measured structure from which it began. The calculation leaves out thermal and zero-point expansion."]}, "run_times": {"this_property": ["Our DFT code, r²SCAN+rVV10 single point with density of states (68 atoms, 45 k-points, 264-point k-mesh for the density of states): 7.6 min on 16 vCPUs (Intel Xeon)."]}}